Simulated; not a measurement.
{"series": "Core levels after adsorption of OH on metals with adsorbed O", "what_changes": "the metal, with its usual cover of O", "about": "These values are gathered from the members' own records, and the series may have further members that aren't given here. A pair of members is compared in the methods that have both. The methods disagree on it if two put it in opposite orders, each by more than any stated margin, and it's otherwise too close to tell if one is within that margin. Signs are counted likewise. A percentage is null where the mean size is within the margin. Agreement between methods doesn't show that they're right.", "quantities": [{"quantity": "O 1s binding energy from the Fermi level, in eV", "methods_and_checks": ["Plane-wave PAW DFT in VASP 6.6.1, as the difference of total energies with and without a core hole, corrected on a surface for the hole's periodic images. Each functional takes the same structure, which r²SCAN+rVV10 in our DFT code relaxed, mostly from a learned potential's proposal. Each element's binding energies are tied to one measured line, so the functionals' agreement on their size shows little, and it's their changes between members that test them. The runs have a frozen core, and on our test molecules r²SCAN's 2p shifts of Al, Si, P and S were on average 6 to 7% larger than all-electron PySCF's, by up to 0.6 eV, and some metals' were off by as large a share or more. A small shift whose initial- and final-state parts nearly cancel can be off by a larger one. A member with unlike atoms of an element gives the sort that its note names. Unless the quantity names an element, that atom can be of another element from one member to the next, as the one that binds comes first. Outside metals each face has its own zero, its vacuum level, so a change of binding energy between faces includes that of their potentials, and spectra wouldn't show it as it stands. Members can differ in their site and coverage, and their own records have the known errors."], "members": [{"member": "Mo(110), with half a layer of O in threefold hollows (2×1)", "note": "1s of O in OH, bonded to H, and to 3 Mo of the surface", "r²SCAN": 532.12, "RPBE": 532.09, "PBEsol": 532.25}, {"member": "Ir(111), with a quarter layer of O in fcc hollows (2×2)", "note": "1s of O in OH, bonded to H, and to Ir of the surface", "r²SCAN": 529.43, "RPBE": 529.58, "PBEsol": 529.66}], "agreement": {"margin": 0.1, "all methods": {"on_each_member's_sign": {"agree": 2, "disagree": 0}, "on_each_pair's_order": {"agree": 1, "disagree": 0}}, "RPBE against r²SCAN": {"on_each_member's_sign": {"agree": 2, "disagree": 0}, "on_each_pair's_order": {"agree": 1, "disagree": 0}, "mean_difference": 0.06, "mean_absolute_difference_as_percent_of_the_mean_size": 0.0, "mean_absolute_difference_in_changes_between_members_as_percent_of_their_mean_size": 6.7}, "PBEsol against r²SCAN": {"on_each_member's_sign": {"agree": 2, "disagree": 0}, "on_each_pair's_order": {"agree": 1, "disagree": 0}, "mean_difference": 0.18, "mean_absolute_difference_as_percent_of_the_mean_size": 0.0, "mean_absolute_difference_in_changes_between_members_as_percent_of_their_mean_size": 3.7}}}, {"quantity": "shift from the substrate's own line, of a surface atom that the species has changed, in eV", "methods_and_checks": ["Plane-wave PAW DFT in VASP 6.6.1, as the difference of total energies with and without a core hole, corrected on a surface for the hole's periodic images. Each functional takes the same structure, which r²SCAN+rVV10 in our DFT code relaxed, mostly from a learned potential's proposal. Each element's binding energies are tied to one measured line, so the functionals' agreement on their size shows little, and it's their changes between members that test them. The runs have a frozen core, and on our test molecules r²SCAN's 2p shifts of Al, Si, P and S were on average 6 to 7% larger than all-electron PySCF's, by up to 0.6 eV, and some metals' were off by as large a share or more. A small shift whose initial- and final-state parts nearly cancel can be off by a larger one. A member with unlike atoms of an element gives the sort that its note names. Unless the quantity names an element, that atom can be of another element from one member to the next, as the one that binds comes first. Outside metals each face has its own zero, its vacuum level, so a change of binding energy between faces includes that of their potentials, and spectra wouldn't show it as it stands. Members can differ in their site and coverage, and their own records have the known errors."], "members": [{"member": "Mo(110), with half a layer of O in threefold hollows (2×1)", "note": "3d5/2 of surface Mo bonded to O and 10 Mo, and to O of the species", "r²SCAN": 0.25, "RPBE": 0.2, "PBEsol": 0.2}, {"member": "Ir(111), with a quarter layer of O in fcc hollows (2×2)", "note": "4f7/2 of surface Ir bonded to 9 Ir, and to O of the species", "r²SCAN": -0.02, "RPBE": -0.01, "PBEsol": 0.0}], "agreement": {"margin": 0.1, "all methods": {"on_each_member's_sign": {"agree": 1, "disagree": 0, "too_close_to_tell": 1}, "on_each_pair's_order": {"agree": 1, "disagree": 0}}, "RPBE against r²SCAN": {"on_each_member's_sign": {"agree": 1, "disagree": 0, "too_close_to_tell": 1}, "on_each_pair's_order": {"agree": 1, "disagree": 0}, "mean_difference": -0.02, "mean_absolute_difference_as_percent_of_the_mean_size": 22.2, "mean_absolute_difference_in_changes_between_members_as_percent_of_their_mean_size": 22.2}, "PBEsol against r²SCAN": {"on_each_member's_sign": {"agree": 1, "disagree": 0, "too_close_to_tell": 1}, "on_each_pair's_order": {"agree": 1, "disagree": 0}, "mean_difference": -0.015, "mean_absolute_difference_as_percent_of_the_mean_size": 25.9, "mean_absolute_difference_in_changes_between_members_as_percent_of_their_mean_size": 25.9}}}]}